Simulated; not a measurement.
{"title": "A matched pair for the selective deposition of Mo: MoOCl₄, with AcOH as the inhibitor, on TiN(100) and on SiO₂", "precursor": "MoOCl₄ [tetrachlorooxomolybdenum]", "inhibitor": "AcOH [acetic acid]", "co-reactant": "H₂ [hydrogen]", "series": ["Selective deposition: each precursor, after AcOH [acetic acid], on two surfaces. The first is bare TiN(100), and the second is amorphous SiO₂ with 4.1 OH per nm²", "Selective deposition: MoOCl₄ [tetrachlorooxomolybdenum], after each inhibitor, on two surfaces. The first is bare TiN(100), and the second is amorphous SiO₂ with 4.1 OH per nm²"], "method": "Plane-wave PAW DFT, on periodic slabs. Learned potentials quenched any glass and proposed the poses and paths, and r²SCAN+rVV10 refined the lowest, so it gives the structures, bond lengths and charges. The other functionals' energies are single points on those structures, with hybrids only where the slab has a gap. A lower pose or path may exist, and only a few sorts of first reaction were searched. On a layer those were up to three sorts at what is left of the surface, and one attack on the inhibitor.", "known_errors": "Such calculations failed our test of whether they predict a measured selectivity. A kinetic rule, which we fixed beforehand, turned their energies into a call of growth on one surface, on the other, or with no selectivity. It was right for 22 of 50 published cases (44%), where always saying “no selectivity” is right for 25. Of the 25 selective cases it got 6 and had 3 backwards, and it called 9 of the other 25 selective. Where all the functionals agreed it was right for 19 of 38. On 24 further cases it got 11, as does that same guess. This tests the slabs, the energies and that rule together, and says nothing of any one energy's accuracy. The simpler comparisons of rates that are given here weren't tested themselves, and neither they nor the methods' agreement should be read as a forecast of whether or where a film grows. Each surface is one small, ideal patch, which is taken to stay as it is. A rate is that of the most reactive site that was found, however scarce, so a face with few such sites can seem as reactive as one with many. Steps, grain boundaries, dirt, later reactions, the precursor's decomposition in the gas and the growth of nuclei are left out, so a ratio of first steps' rates isn't a film's selectivity. This method's transition states missed our check against measurements: r²SCAN+rVV10 put 18 of 19, mostly of small molecules on silicon and metals, lower against the gas than experiments do, and was off by 0.38 eV on average (76% of their mean size, or 3.7 decades in a rate at 250 °C), and rev-vdW-DF2 by 0.30 eV (59%). A second check judged r²SCAN+rVV10's mean errors by pass marks that we fixed beforehand. Its measurements are mostly of small molecules, and its desorptions mostly of weakly bound ones, near 200 K. The 55 free-energy barriers to desorption from metals were 22% off, mostly too high, which passes, but is no better than guessing one value for all (rev-vdW-DF2 was 30% off, mostly too low, and misses). Without Au and Ag r²SCAN+rVV10's error is 32%, which would miss. The 31 on bare oxides and graphite were 18% off, which passes (rev-vdW-DF2 was 29% off, and misses). The 20 prefactors of desorption were 1.5 decades off, mostly too high, which only just passes, but is no better than guessing one value for all. The 16 free-energy barriers to a first reaction on metals were 26% off, mostly too low, which misses (rev-vdW-DF2 was 26% off, mostly too low, and misses). The 14 free-energy barriers to a layer's decomposition on metals were 51% off, mostly too high, which misses, and is no better than guessing one value for all (rev-vdW-DF2 was 50% off, and misses). The worst was four times too high, in a perfect layer that left its fragments no free site, and 3 more layers gave no value. The 10 chances that a precursor reacts at a collision were 4.2 decades off, too high in 8, which misses, and is no better than guessing one value for all (rev-vdW-DF2 was 4.0 decades off, too high in 8, and misses). About half of those references are our estimates from the dose that saturates a face, whereas the calculation is for its best site. The 12 chances that H₂ or CH₄ reacts at a collision with a metal were 1.6 decades off, too high in 12, which passes (rev-vdW-DF2 was 1.0 decades off, too high in 10, and passes). The 43 full layers' densities were 27% off, which misses. On metals the outcome was right for 42 of 43 molecules that react on heating, and 18 of 27 that leave whole, which misses. Another 5 of its slowest cases hadn't ended. No rate was checked for a precursor of Mo, Ru or Hf, on a native oxide, or for any precursor on a layer. The SiO₂ slab isn't in its lowest form. The values here count from the slab as it was prepared, unless they say otherwise.", "definitions": "Energies are electronic ones, in eV, with no zero-point term. A binding energy, a top and a reaction energy count from the surface and the molecule apart, and are negative where they lie lower. A reaction's top is its highest saddle, or what stands in for one, and its products may lie higher still. Its barrier is that top above the whole molecule's bound state, as it's given. No barrier was searched between that state and the gas or a path's start, so the desorption barrier is taken as the binding's size. A reaction's values are those of the site where its path was followed, and its product may lie lower at another. A table of the fastest reaction's rates takes each method's own fastest at each temperature. But on a layer each reaction's way in from the gas was followed too, and gives the top where it's the harder step. A layer's loss counts from the intact layer, with any co-reactant apart. It's that of one of the better-held molecules, so a weaker one may go sooner, and the last ones later. A method that has no value for it is given r²SCAN+rVV10's in the fates. Those and the uptakes are a freshly dosed layer's, before any co-reactant. A star marks what is bound to the surface, and ·H a molecule or ligand that has taken up a hydrogen.", "rates": {"about": "Rates are by transition-state theory, from each named method's energies on r²SCAN+rVV10's structures, with a value for each temperature. The spread is the range of the methods' logarithms. rev-vdW-DF2 and optB88-vdW are close kin, so their agreement shows little. Gases are ideal, with their translation, rigid rotation, symmetry number and spin. Calculated vibrations are r²SCAN+rVV10's harmonic ones, of the whole molecule and of the surface's light atoms that it engages. A small imaginary one counts as real, and any under 50 cm⁻¹ is raised to that. Vibrations from the clean face are r²SCAN+rVV10's harmonic ones for the same sort of state without the inhibitor, so they leave out any entropy that crowding takes. Estimated vibrations come from a rule of ours, which turns a gas's rigid motions into soft vibrations and is fitted to calculated ones, so their prefactors are only typical ones. On 919 calculated states, most of them outside that fit, it misses the free energy's thermal part by 12% on average (about 13-fold in a rate at 280 °C), and by far more with bulky ligands, so it's shifted to match a like calculated state where there is one. Every site is taken to cover 0.2 nm², to match the calculated one, to ignore its neighbours and to trap each molecule that strikes it while it's empty. Desorption follows from that by detailed balance. “At once” marks a constant over kT/h, about 10¹³ s⁻¹, where this theory fails and no spread is given. A reaction's rate is how fast an unreacted site is converted for good, if that were its only reaction. A product can fall back until its by-product leaves, or until a further step uses it up, which is assumed to take a second. Only the time that a site spends unreacted is counted, so a rate can exceed that step's. A layer's group that leaves as a molecule counts as lost only once it's in the gas. An H atom that splits off an arriving molecule on a metal is assumed not to return. The rate includes the wait for a molecule, so it can't exceed the collisions, and methods that all reach that limit may still differ on the barrier. Tunnelling, other conformers and a weakly bound molecule's free gliding are left out, so the spread isn't the whole error. These are single steps on an ideal face, and not rates of growth.", "celsius": [250, 400, 550], "pressures_Pa": {"precursor": 10, "inhibitor": 100, "co-reactant": 100}}, "surfaces": {"TiN(100)": {"is": "bare TiN(100)", "work_function_eV": {"r²SCAN+rVV10": 2.79}}, "SiO₂": {"is": "amorphous SiO₂ with 4.1 OH per nm²", "note": "This is one patch of 1.5 nm² of one glass, whose sites differ from each other and from other patches'. It has strained small rings, and hollows about 5 Å deep.", "slab's_band_edges_from_the_vacuum_eV": {"r²SCAN+rVV10": {"highest_filled": -8.15, "lowest_empty": -1.93}, "HSE06-D3(BJ)": {"highest_filled": -9.09, "lowest_empty": -1.75}}}}, "precursor_on_the_clean_surfaces": {"TiN(100)": {"cell": "1.16 nm², 104 atoms before the gas, 3×3 k-points and 540 eV", "doubts": ["Some of these results are doubtful; see the notes after them."], "whole_molecule": {"held_by": "1 bond between its O and the face's Ti, 3 bonds between its Cl and the face's Ti and 1 bond between its Mo and the face's N", "shortest_distances_Å": {"its O to the face's Ti": 1.75, "its Cl to the face's Ti": 2.41, "its Mo to the face's N": 2.2}, "its_most_stretched_bond": "Mo–O, by 22%", "bader_charge_of_the_bound_molecule_e": -1.71, "binding_energy_eV": {"r²SCAN+rVV10": -6.12, "rev-vdW-DF2": -5.04, "optB88-vdW": -5.32, "spread": "1.08 eV (18%)"}, "vibrations": "calculated", "desorption": {"log10_prefactor_per_second_at_400_C": 18.3, "log10_rate_constant_per_second": {"r²SCAN+rVV10": [-39.4, -26.5, -18.4], "rev-vdW-DF2": [-29.1, -18.5, -11.8], "optB88-vdW": [-31.7, -20.5, -13.5], "spread": [10.3, 8.0, 6.6]}}}, "fastest_reaction_by_r²SCAN+rVV10_at_400_C": {"equation": "MoOCl₄ → MoOCl₃* + Cl*", "doubts": ["Some of these results are doubtful; see the notes after them."], "sort": "scission of its Mo–Cl bond", "lengths_at_its_top_Å": {"Mo–Cl, parting": 3.35}, "bader_charge_of_the_gas's_atoms_at_its_end_e": -2.06, "barrier_eV": {"r²SCAN+rVV10": 0.66, "rev-vdW-DF2": 0.57, "optB88-vdW": 0.55, "spread": "0.11 eV (17%)"}, "top_eV": {"r²SCAN+rVV10": -5.46, "rev-vdW-DF2": -4.47, "optB88-vdW": -4.76, "spread": "0.99 eV (18%)"}, "reaction_energy_eV": {"r²SCAN+rVV10": -6.42, "rev-vdW-DF2": -5.38, "optB88-vdW": -5.67, "spread": "1.04 eV (16%)"}, "vibrations": "calculated", "log10_prefactor_per_second_at_400_C": 12.6, "notes_on_the_results": {"doubts": ["By r²SCAN+rVV10 at 400 °C its product mostly falls back, so its rate rests on the assumed further step, and would be higher if that is quicker."]}}, "log10_rate_of_the_fastest_reaction_per_site_per_second": {"r²SCAN+rVV10": [2.8, 2.1, 1.7], "rev-vdW-DF2": [3.1, 2.4, 2.0], "optB88-vdW": [3.2, 2.5, 2.1], "spread": [0.4, 0.4, 0.4]}, "notes_on_the_results": {"doubts": ["The bound molecule has a bond far longer than in the gas (Mo–O, by 22%), so it's only loosely called whole."]}}, "SiO₂": {"cell": "1.45 nm², 101 atoms before the gas, 1×1 k-points and 540 eV", "whole_molecule": {"held_by": "1 bond between its Mo and the face's O and 1 hydrogen bond between its Cl and the face's H", "shortest_distances_Å": {"its Mo to the face's O": 2.42, "its Cl to the face's H": 2.36}, "its_most_stretched_bond": "Mo–Cl, by 4%", "bader_charge_of_the_bound_molecule_e": -0.02, "binding_energy_eV": {"r²SCAN+rVV10": -0.96, "rev-vdW-DF2": -0.78, "optB88-vdW": -0.95, "HSE06-D3(BJ)": -0.97, "ωB97M-V": -0.99, "spread": "0.21 eV (22%)"}, "vibrations": "calculated", "desorption": {"log10_prefactor_per_second_at_400_C": 17.2, "log10_rate_constant_per_second": {"r²SCAN+rVV10": [9.2, 11.0, 12.1], "rev-vdW-DF2": [10.9, 12.3, 13.2], "optB88-vdW": [9.3, 11.0, 12.1], "HSE06-D3(BJ)": [9.0, 10.9, 12.0], "ωB97M-V": [8.9, 10.7, 11.9], "spread": [2.0, 1.6, 1.3]}}}, "fastest_reaction_by_r²SCAN+rVV10_at_400_C": {"equation": "O–H* + MoOCl₄ → O–MoOCl₃* + HCl", "doubts": ["Some of these results are doubtful; see the notes after them."], "sort": "exchange of its Cl with the face's O–H", "lengths_at_its_top_Å": {"O–Mo, forming": 3.18}, "barrier_eV": {"r²SCAN+rVV10": 0.66, "rev-vdW-DF2": 0.58, "optB88-vdW": 0.61, "HSE06-D3(BJ)": 0.63, "ωB97M-V": 0.68, "spread": "0.10 eV (15%)"}, "top_eV": {"r²SCAN+rVV10": -0.3, "rev-vdW-DF2": -0.2, "optB88-vdW": -0.33, "HSE06-D3(BJ)": -0.34, "ωB97M-V": -0.31, "spread": "0.14 eV (47%)"}, "reaction_energy_with_the_by_product_in_the_gas_eV": {"r²SCAN+rVV10": 0.03, "rev-vdW-DF2": 0.08, "optB88-vdW": -0.03, "HSE06-D3(BJ)": -0.04, "ωB97M-V": -0.06, "spread": "0.14 eV"}, "the_same_with_the_product_settled_to_a_lower_form_which_the_rates_do_not_use_eV": {"r²SCAN+rVV10": -0.5, "rev-vdW-DF2": -0.35, "optB88-vdW": -0.5, "HSE06-D3(BJ)": -0.54, "ωB97M-V": -0.63, "spread": "0.28 eV (56%)"}, "desorption_barrier_of_the_by_product_eV": {"r²SCAN+rVV10": 0.5, "rev-vdW-DF2": 0.4, "optB88-vdW": 0.44, "HSE06-D3(BJ)": 0.42, "ωB97M-V": 0.36, "spread": "0.14 eV (28%)"}, "vibrations": "calculated", "log10_prefactor_per_second_at_400_C": 13.0, "notes_on_the_results": {"doubts": ["Its top is that of an earlier step, on the one way that DFT traced back from its path's start, and another way might be lower."]}}, "log10_rate_of_the_fastest_reaction_per_site_per_second": {"r²SCAN+rVV10": [1.4, 1.0, 0.8], "rev-vdW-DF2": [0.5, 0.3, 0.2], "optB88-vdW": [1.8, 1.3, 1.0], "HSE06-D3(BJ)": [1.9, 1.4, 1.1], "ωB97M-V": [1.6, 1.1, 0.9], "spread": [1.4, 1.1, 0.9]}, "other_reactions": [{"equation": "O–H* + MoOCl₄ → O–MoCl₄(OH)*", "doubts": ["Some of these results are doubtful; see the notes after them."], "r²SCAN+rVV10": {"reaction_energy_eV": -0.13}, "notes_on_the_results": {"doubts": ["At 400 °C its product mostly falls back.", "Its product is only a shoulder just past the saddle, and no settled form of it was found."]}}]}}, "inhibitor_on_the_clean_surfaces": {"TiN(100)": {"cell": "1.16 nm², 104 atoms before the gas, 3×3 k-points and 540 eV", "doubts": ["Some of these results are doubtful; see the notes after them."], "whole_molecule": {"held_by": "1 bond between its O and the face's Ti and 1 hydrogen bond between its H and the face's N", "shortest_distances_Å": {"its O to the face's Ti": 2.17, "its H to the face's N": 1.56}, "its_most_stretched_bond": "O–H, by 9%", "bader_charge_of_the_bound_molecule_e": -0.11, "binding_energy_eV": {"r²SCAN+rVV10": -1.21, "rev-vdW-DF2": -1.04, "optB88-vdW": -1.12, "spread": "0.17 eV (14%)"}, "vibrations": "calculated", "desorption": {"log10_prefactor_per_second_at_400_C": 16.9, "log10_rate_constant_per_second": {"r²SCAN+rVV10": [5.9, 8.4, 9.9], "rev-vdW-DF2": [7.5, 9.6, 10.9], "optB88-vdW": [6.8, 9.1, 10.5], "spread": [1.6, 1.2, 1.0]}}}, "fastest_reaction_by_r²SCAN+rVV10_at_400_C": {"equation": "AcOH → OAc* + H*, by O–H scission, with the H going to the face's N", "doubts": ["Some of these results are doubtful; see the notes after them."], "sort": "scission of its O–H bond at the face's N", "lengths_at_its_top_Å": {"O–H, parting": 1.17, "H–N, forming": 1.35}, "bader_charge_of_the_gas's_atoms_at_its_end_e": -0.4, "barrier_eV": {"r²SCAN+rVV10": 0.02, "rev-vdW-DF2": 0.03, "optB88-vdW": 0.04, "spread": "0.02 eV"}, "top_eV": {"r²SCAN+rVV10": -1.19, "rev-vdW-DF2": -1.01, "optB88-vdW": -1.08, "spread": "0.18 eV (15%)"}, "reaction_energy_eV": {"r²SCAN+rVV10": -1.87, "rev-vdW-DF2": -1.57, "optB88-vdW": -1.7, "spread": "0.30 eV (16%)"}, "vibrations": "calculated", "notes_on_the_results": {"doubts": ["By r²SCAN+rVV10 at 400 °C its H could return within a second, so its rate holds only if that H is carried off."]}}, "log10_rate_of_the_fastest_reaction_per_site_per_second": {"r²SCAN+rVV10": [5.5, 5.4, 5.4], "rev-vdW-DF2": [5.5, 5.4, 5.4], "optB88-vdW": [5.5, 5.4, 5.4], "spread": [0.0, 0.0, 0.0]}, "notes_on_the_results": {"doubts": ["The program warned of the electronic state or energy of the bound molecule (density in vacuum)."]}}, "SiO₂": {"cell": "1.45 nm², 101 atoms before the gas, 1×1 k-points and 540 eV", "whole_molecule": {"held_by": "2 hydrogen bonds between its O and the face's H and 1 hydrogen bond between its H and the face's O", "shortest_distances_Å": {"its O to the face's H": 1.74, "its H to the face's O": 1.82}, "bader_charge_of_the_bound_molecule_e": 0.03, "binding_energy_eV": {"r²SCAN+rVV10": -1.1, "rev-vdW-DF2": -1.05, "optB88-vdW": -1.18, "HSE06-D3(BJ)": -1.12, "ωB97M-V": -1.06, "spread": "0.13 eV (12%)"}, "vibrations": "calculated", "desorption": {"log10_prefactor_per_second_at_400_C": 17.6, "log10_rate_constant_per_second": {"r²SCAN+rVV10": [8.2, 10.3, 11.6], "rev-vdW-DF2": [8.7, 10.7, 11.9], "optB88-vdW": [7.4, 9.7, 11.1], "HSE06-D3(BJ)": [8.0, 10.2, 11.5], "ωB97M-V": [8.6, 10.6, 11.8], "spread": [1.3, 1.0, 0.8]}}}, "fastest_reaction_by_r²SCAN+rVV10_at_400_C": {"equation": "OH* + AcOH → OAc* + H₂O", "sort": "condensation of its O–H with the face's O–H group", "lengths_at_its_top_Å": {"O–H, parting": 1.17, "Si–O, parting": 1.78, "H–O, forming": 1.22, "Si–O, forming": 1.84}, "barrier_eV": {"r²SCAN+rVV10": 1.08, "rev-vdW-DF2": 1.09, "optB88-vdW": 1.15, "HSE06-D3(BJ)": 1.16, "ωB97M-V": 1.15, "spread": "0.08 eV (7%)"}, "top_eV": {"r²SCAN+rVV10": -0.02, "rev-vdW-DF2": 0.04, "optB88-vdW": -0.04, "HSE06-D3(BJ)": 0.04, "ωB97M-V": 0.09, "spread": "0.13 eV"}, "reaction_energy_with_the_by_product_in_the_gas_eV": {"r²SCAN+rVV10": 0.02, "rev-vdW-DF2": 0.08, "optB88-vdW": -0.01, "HSE06-D3(BJ)": 0.03, "ωB97M-V": -0.02, "spread": "0.10 eV"}, "the_same_with_the_product_settled_to_a_lower_form_which_the_rates_do_not_use_eV": {"r²SCAN+rVV10": -0.14, "rev-vdW-DF2": -0.14, "optB88-vdW": -0.2, "HSE06-D3(BJ)": -0.17, "ωB97M-V": -0.16, "spread": "0.06 eV (43%)"}, "desorption_barrier_of_the_by_product_eV": {"r²SCAN+rVV10": 0.55, "rev-vdW-DF2": 0.53, "optB88-vdW": 0.59, "HSE06-D3(BJ)": 0.54, "ωB97M-V": 0.48, "spread": "0.11 eV (20%)"}, "vibrations": "calculated", "log10_prefactor_per_second_at_400_C": 12.3}, "log10_rate_of_the_fastest_reaction_per_site_per_second": {"r²SCAN+rVV10": [0.0, 0.0, 0.0], "rev-vdW-DF2": [-0.6, -0.5, -0.4], "optB88-vdW": [0.1, 0.1, 0.0], "HSE06-D3(BJ)": [-0.6, -0.5, -0.4], "ωB97M-V": [-1.1, -0.9, -0.7], "spread": [1.2, 1.0, 0.7]}, "other_reactions": [{"equation": "AcOH → OAc* + H*, by O–H scission, opening one of the face's Si–O bonds", "doubts": ["Its top is the highest structure on the lowest way through all that DFT's search calculated, and may be no true saddle.", "Some of these results are doubtful; see the notes after them."], "r²SCAN+rVV10": {"reaction_energy_eV": -0.92}, "notes_on_the_results": {"doubts": ["At 400 °C its product mostly falls back.", "Its top has no imaginary vibration among the atoms that were moved, so it's very flat, or needs more of the face to move."]}}]}}, "inhibitor_layers": {"TiN(100)": {"form": "a layer of C₂H₃O₂ from AcOH, held by O–Ti bonds (AcOH → C₂H₃O₂* + ½ H₂)", "molecules_in_the_cell": 10, "molecules_per_nm2": 5.6, "height_Å": 4.5, "bonds_to_the_face": {"O–Ti": {"for_each_molecule": 2.0, "mean_Å": 2.05}}, "share_of_the_face_hidden_from_above": 0.87, "widest_opening_from_above_Å": 1.7, "widest_opening_with_one_missing_Å": 4.1, "energy_of_adding_the_first_eV": {"r²SCAN+rVV10": -2.52, "rev-vdW-DF2": -2.22, "optB88-vdW": -2.38, "spread": "0.30 eV (12%)"}, "loss_by_heat": {"equation": "C₂H₃O₂* → C₂H₃O* + O*", "doubts": ["An acid's layer on a metal may also decompose by C–H scission, which wasn't searched, and so may go far sooner than this.", "Some of these results are doubtful; see the notes after them."], "top_eV": {"r²SCAN+rVV10": 2.25, "rev-vdW-DF2": 2.33, "optB88-vdW": 2.22, "spread": "0.11 eV (5%)"}, "reaction_energy_eV": {"r²SCAN+rVV10": 1.97, "rev-vdW-DF2": 2.08, "optB88-vdW": 1.93, "spread": "0.15 eV (8%)"}, "vibrations": "calculated and estimated", "log10_rate_of_crossing_its_top_per_molecule_per_second": {"r²SCAN+rVV10": [-7.9, -3.2, -0.2], "rev-vdW-DF2": [-8.6, -3.7, -0.6], "optB88-vdW": [-7.6, -2.9, 0.1], "spread": [1.0, 0.8, 0.7]}, "notes_on_the_results": {"doubts": ["By r²SCAN+rVV10 at 400 °C its product mostly falls back, so its rate of crossing is an upper limit on its decomposing by this path.", "In C₂H₃O₂* → C₂H₃O* + O* nothing was followed to the gas. Its products lie where the path ended, which may be far above their lowest places. So the molecule may decompose nearly as fast as it crosses that top."]}}, "loss_by_H₂": {"equation": "C₂H₃O₂* + H₂ → AcOH + H*", "doubts": ["Some of these results are doubtful; see the notes after them."], "top_eV": {"r²SCAN+rVV10": 1.11, "rev-vdW-DF2": 1.13, "optB88-vdW": 1.1, "spread": "0.03 eV (3%)"}, "note": "In r²SCAN+rVV10 its top is crossed far faster than this, and the rate is set by the escape of what leaves.", "reaction_energy_with_the_by_product_adsorbed_eV": {"r²SCAN+rVV10": 1.04, "rev-vdW-DF2": 1.06, "optB88-vdW": 1.09, "spread": "0.05 eV (5%)"}, "reaction_energy_with_the_by_product_in_the_gas_eV": {"r²SCAN+rVV10": 2.88, "rev-vdW-DF2": 2.73, "optB88-vdW": 2.93, "spread": "0.20 eV (7%)"}, "vibrations": "calculated", "log10_rate_per_molecule_per_second": {"r²SCAN+rVV10": [-19.5, -13.3, -9.4], "rev-vdW-DF2": [-18.1, -12.2, -8.5], "optB88-vdW": [-20.0, -13.7, -9.7], "spread": [1.9, 1.5, 1.2]}, "notes_on_the_results": {"doubts": ["Another proposed path, which might be lower, came to nothing in DFT.", "Its saddle is very loose, or another motion's."]}}}, "SiO₂": {"form": "a layer of C₂H₃O₂ from AcOH, held by O–Si bonds, in place of some of the face's OH (AcOH + OH* → C₂H₃O₂* + H₂O)", "molecules_in_the_cell": 5, "molecules_per_nm2": 3.4, "height_Å": 2.2, "bonds_to_the_face": {"O–Si": {"for_each_molecule": 1.0, "mean_Å": 1.65}}, "hydrogen_bonds": {"the face's O–H to its O": {"for_each_molecule": 0.2, "mean_Å": 1.73}}, "share_of_the_face_hidden_from_above": 0.6, "widest_opening_from_above_Å": 4.5, "widest_opening_with_one_missing_Å": 7.0, "face's_protons_left_in_the_cell": {"O–H": 1}, "energy_of_adding_the_first_eV": {"r²SCAN+rVV10": -0.14, "rev-vdW-DF2": -0.14, "optB88-vdW": -0.2, "HSE06-D3(BJ)": -0.17, "ωB97M-V": -0.16, "spread": "0.06 eV (43%)"}, "loss_by_heat": {"equation": "C₂H₃O₂* + H* → AcOH", "doubts": ["Some of these results are doubtful; see the notes after them."], "top_eV": {"r²SCAN+rVV10": 1.04, "rev-vdW-DF2": 0.92, "optB88-vdW": 0.96, "HSE06-D3(BJ)": 1.13, "ωB97M-V": 1.04, "spread": "0.21 eV (20%)"}, "reaction_energy_with_the_by_product_in_the_gas_eV": {"r²SCAN+rVV10": 1.58, "rev-vdW-DF2": 1.35, "optB88-vdW": 1.54, "HSE06-D3(BJ)": 1.57, "ωB97M-V": 1.6, "spread": "0.25 eV (16%)"}, "vibrations": "calculated", "log10_rate_per_molecule_per_second": {"r²SCAN+rVV10": [3.3, 5.9, 7.3], "rev-vdW-DF2": [4.8, 6.9, 8.1], "optB88-vdW": [3.9, 6.5, 7.9], "HSE06-D3(BJ)": [2.8, 5.3, 6.8], "ωB97M-V": [3.3, 5.8, 7.3], "spread": [2.0, 1.6, 1.3]}, "notes_on_the_results": {"doubts": ["The step C₂H₃O₂* + H* → AcOH uses up a cell's 1 remaining acidic H, so by itself it can take at most 1 of its 5 molecules, and only thins the layer.", "The layer is crowded, in that its weakest molecule gains 0.3 eV less than a lone one in r²SCAN+rVV10. Any one molecule's loss can relieve that, so a fast loss may only thin the layer."]}}, "loss_by_H₂": {"equation": "C₂H₃O₂* + H₂ → AcOH + H*", "doubts": ["Some of these results are doubtful; see the notes after them."], "top_eV": {"r²SCAN+rVV10": 1.58, "rev-vdW-DF2": 1.58, "optB88-vdW": 1.64, "HSE06-D3(BJ)": 1.6, "ωB97M-V": 1.76, "spread": "0.18 eV (11%)"}, "reaction_energy_with_the_by_product_in_the_gas_eV": {"r²SCAN+rVV10": 1.15, "rev-vdW-DF2": 1.04, "optB88-vdW": 1.22, "HSE06-D3(BJ)": 1.04, "ωB97M-V": 1.14, "spread": "0.18 eV (16%)"}, "vibrations": "calculated", "log10_rate_per_molecule_per_second": {"r²SCAN+rVV10": [-12.8, -9.3, -7.0], "rev-vdW-DF2": [-12.8, -9.2, -7.0], "optB88-vdW": [-13.4, -9.7, -7.4], "HSE06-D3(BJ)": [-13.0, -9.4, -7.1], "ωB97M-V": [-14.5, -10.6, -8.1], "spread": [1.7, 1.4, 1.1]}, "notes_on_the_results": {"doubts": ["The layer is crowded, in that its weakest molecule gains 0.3 eV less than a lone one in r²SCAN+rVV10. Any one molecule's loss can relieve that, so a fast loss may only thin the layer."]}}}}, "precursor_on_a_full_layer": {"TiN(100)": {"cell": "1.78 nm², with 230 atoms in the slab and its layer, 2×2 k-points and a cutoff of 540 eV", "doubts": ["Some of these results are doubtful; see the notes after them."], "not_searched": ["The products of scission of its Mo–Cl bond didn't keep their bonds as DFT relaxed them."], "whole_molecule": {"held_by": "the charge that it has traded with the surface, with no bond or hydrogen bond, going by distances", "shortest_distances_Å": {"its Cl to an inhibitor's H": 2.75}, "height_of_its_Mo_above_the_undisturbed_layer's_highest_heavy_atom_Å": 2.1, "bader_charge_of_the_bound_molecule_e": -0.91, "binding_energy_eV": {"r²SCAN+rVV10": -2.25, "rev-vdW-DF2": -1.72, "optB88-vdW": -1.98, "spread": "0.53 eV (24%)"}, "vibrations": "estimated", "desorption": {"log10_prefactor_per_second_at_400_C": 16.6, "log10_rate_constant_per_second": {"r²SCAN+rVV10": [-3.7, 0.9, 3.7], "rev-vdW-DF2": [1.4, 4.8, 6.9], "optB88-vdW": [-1.1, 2.9, 5.3], "spread": [5.1, 3.9, 3.2]}}}, "fastest_reaction_by_r²SCAN+rVV10_at_400_C": {"equation": "[C₂H₃O₂]* + MoOCl₄ → Cl* + [C₂H₃O₂]MoOCl₃*, where the inhibitor's group is in square brackets", "doubts": ["Some of these results are doubtful; see the notes after them."], "sort": "an attack at the O that anchors the inhibitor, with a ligand going to the face's Ti", "lengths_at_its_top_Å": {"Mo–Cl, parting": 2.46, "Mo–O, forming": 2.98, "Cl–Ti, forming": 2.5}, "barrier_eV": {"r²SCAN+rVV10": 2.2, "rev-vdW-DF2": 2.32, "optB88-vdW": 2.2, "spread": "0.12 eV (5%)"}, "top_eV": {"r²SCAN+rVV10": -0.05, "rev-vdW-DF2": 0.6, "optB88-vdW": 0.22, "spread": "0.65 eV"}, "reaction_energy_eV": {"r²SCAN+rVV10": -1.72, "rev-vdW-DF2": -1.16, "optB88-vdW": -1.44, "spread": "0.56 eV (33%)"}, "vibrations": "estimated", "log10_prefactor_per_second_at_400_C": 10.9, "notes_on_the_results": {"doubts": ["Its saddle wasn't followed down to the reactants and the products."]}}, "note_on_the_rates": "They take the molecule to wait as the bound ion, whose coverage isn't known. An empty site's rate, which is an upper limit, has a log10 of -2.7 at 400 °C in r²SCAN+rVV10.", "log10_rate_of_the_fastest_reaction_per_site_per_second": {"r²SCAN+rVV10": [-10.2, -6.0, -5.3], "rev-vdW-DF2": [-11.4, -7.3, -8.2], "optB88-vdW": [-10.2, -6.0, -6.5], "spread": [1.2, 1.3, 2.9]}, "notes_on_the_results": {"doubts": ["The bound precursor is partly or wholly an ion, with no bond to the face or the layer. Such ions repel, so this binding holds only for about one to a cell, and doesn't show that they would fill the sites. No hybrid checked that transfer of charge, which semilocal functionals tend to overstate."]}}, "SiO₂": {"note": "These take the layer as given, though r²SCAN+rVV10 doesn't show it to stay at 250 or 400 or 550 °C.", "cell": "1.45 nm², with 126 atoms in the slab and its layer, 1×1 k-points and a cutoff of 540 eV", "not_searched": ["The clean face's reaction O–H* + MoOCl₄ → O–MoCl₄(OH)* wasn't searched here."], "whole_molecule": {"held_by": "bonding of its Mo to an inhibitor's O", "shortest_distances_Å": {"its Mo to an inhibitor's O": 2.3}, "height_of_its_Mo_above_the_undisturbed_layer's_highest_heavy_atom_Å": 0.1, "bader_charge_of_the_bound_molecule_e": -0.05, "binding_energy_eV": {"r²SCAN+rVV10": -1.01, "rev-vdW-DF2": -0.85, "optB88-vdW": -1.11, "HSE06-D3(BJ)": -1.04, "spread": "0.26 eV (26%)"}, "vibrations": "estimated", "desorption": {"log10_prefactor_per_second_at_400_C": 17.4, "log10_rate_constant_per_second": {"r²SCAN+rVV10": [8.5, 10.5, 11.8], "rev-vdW-DF2": [10.0, 11.7, 12.7], "optB88-vdW": [7.5, 9.8, 11.1], "HSE06-D3(BJ)": [8.2, 10.3, 11.6], "spread": [2.5, 1.9, 1.6]}}}, "fastest_reaction_by_r²SCAN+rVV10_at_400_C": {"equation": "[C₂H₃O₂]* + MoOCl₄ → Cl* + [C₂H₃O₂]MoOCl₃, where the inhibitor's group is in square brackets", "doubts": ["Some of these results are doubtful; see the notes after them."], "sort": "an attack at the O that anchors the inhibitor, with a ligand going to the face's Si", "lengths_at_its_top_Å": {"Mo–Cl, parting": 2.64, "O–Si, parting": 2.09, "Mo–O, forming": 2.3, "Cl–Si, forming": 2.25}, "barrier_eV": {"r²SCAN+rVV10": 1.75, "rev-vdW-DF2": 1.72, "optB88-vdW": 1.68, "HSE06-D3(BJ)": 1.92, "spread": "0.24 eV (14%)"}, "top_eV": {"r²SCAN+rVV10": 0.74, "rev-vdW-DF2": 0.86, "optB88-vdW": 0.57, "HSE06-D3(BJ)": 0.88, "spread": "0.31 eV (42%)"}, "reaction_energy_with_the_by_product_in_the_gas_eV": {"r²SCAN+rVV10": 0.11, "rev-vdW-DF2": 0.13, "optB88-vdW": 0.23, "HSE06-D3(BJ)": 0.2, "spread": "0.12 eV (109%)"}, "desorption_barrier_of_the_by_product_eV": {"r²SCAN+rVV10": 0.51, "rev-vdW-DF2": 0.34, "optB88-vdW": 0.76, "HSE06-D3(BJ)": 0.51, "spread": "0.42 eV (82%)"}, "vibrations": "estimated", "log10_prefactor_per_second_at_400_C": 13.2, "notes_on_the_results": {"doubts": ["Its saddle is so flat that the precursor's and the reacting atoms' vibrations show no unstable mode, so it may be only a shoulder."]}}, "log10_rate_of_the_fastest_reaction_per_site_per_second": {"r²SCAN+rVV10": [-8.6, -6.8, -5.6], "rev-vdW-DF2": [-9.7, -7.7, -6.3], "optB88-vdW": [-6.9, -5.5, -4.5], "HSE06-D3(BJ)": [-9.9, -7.8, -6.4], "spread": [3.0, 2.3, 1.9]}, "other_reactions": [{"equation": "O–H* + MoOCl₄ → O–MoOCl₃* + HCl", "doubts": ["Some of these results are doubtful; see the notes after them."], "r²SCAN+rVV10": {"reaction_energy_with_the_by_product_in_the_gas_eV": 0.6}, "notes_on_the_results": {"doubts": ["Its saddle wasn't followed down to the reactants and the products."]}}]}}, "precursor_on_a_layer_with_one_molecule_missing": {"TiN(100)": {"cell": "1.78 nm², with 223 atoms in the slab and its layer, 2×2 k-points and a cutoff of 540 eV", "whole_molecule": {"held_by": "bonding of its O to the face's Ti and bonding of its Cl to the face's Ti", "shortest_distances_Å": {"its Cl to the face's Ti": 2.47, "its O to the face's Ti": 1.86}, "height_of_its_Mo_above_the_undisturbed_layer's_highest_heavy_atom_Å": -0.4, "bader_charge_of_the_bound_molecule_e": -1.31, "binding_energy_eV": {"r²SCAN+rVV10": -4.09, "rev-vdW-DF2": -3.1, "optB88-vdW": -3.54, "spread": "0.99 eV (24%)"}, "vibrations": "estimated", "desorption": {"log10_prefactor_per_second_at_400_C": 18.9, "log10_rate_constant_per_second": {"r²SCAN+rVV10": [-19.8, -11.1, -5.7], "rev-vdW-DF2": [-10.2, -3.7, 0.4], "optB88-vdW": [-14.5, -7.0, -2.3], "spread": [9.6, 7.4, 6.1]}}}, "reactions": "The products of scission of its Mo–Cl bond didn't keep their bonds as DFT relaxed them. The products of an attack at the O that anchors the inhibitor, with a ligand going to the face's Ti didn't keep their bonds as DFT relaxed them."}, "SiO₂": {"note": "These take the layer as given, though r²SCAN+rVV10 doesn't show it to stay at 250 or 400 or 550 °C.", "cell": "1.45 nm², with 121 atoms in the slab and its layer, 1×1 k-points and a cutoff of 540 eV", "doubts": ["Some of these results are doubtful; see the notes after them."], "not_searched": ["The clean face's reaction O–H* + MoOCl₄ → O–MoCl₄(OH)* wasn't searched here."], "whole_molecule": {"held_by": "bonding of its Mo to an inhibitor's O", "shortest_distances_Å": {"its Mo to an inhibitor's O": 2.29}, "height_of_its_Mo_above_the_undisturbed_layer's_highest_heavy_atom_Å": 0.6, "bader_charge_of_the_bound_molecule_e": -0.05, "binding_energy_eV": {"r²SCAN+rVV10": -0.97, "rev-vdW-DF2": -0.8, "optB88-vdW": -1.01, "HSE06-D3(BJ)": -0.98, "spread": "0.21 eV (22%)"}, "vibrations": "estimated", "desorption": {"log10_prefactor_per_second_at_400_C": 17.5, "log10_rate_constant_per_second": {"r²SCAN+rVV10": [8.1, 10.2, 11.5], "rev-vdW-DF2": [9.7, 11.5, 12.5], "optB88-vdW": [7.8, 10.0, 11.3], "HSE06-D3(BJ)": [8.1, 10.2, 11.5], "spread": [1.9, 1.5, 1.2]}}}, "fastest_reaction_by_r²SCAN+rVV10_at_400_C": {"equation": "O–H* + MoOCl₄ → O–MoOCl₃* + HCl", "sort": "exchange of its Cl with the face's O–H", "lengths_at_its_top_Å": {"O–H, parting": 1.3, "H–Cl, forming": 1.49, "Mo–O, forming": 2.05}, "barrier_eV": {"r²SCAN+rVV10": 1.17, "rev-vdW-DF2": 1.1, "optB88-vdW": 1.07, "HSE06-D3(BJ)": 1.13, "spread": "0.10 eV (9%)"}, "top_eV": {"r²SCAN+rVV10": 0.2, "rev-vdW-DF2": 0.3, "optB88-vdW": 0.06, "HSE06-D3(BJ)": 0.16, "spread": "0.24 eV (120%)"}, "reaction_energy_with_the_by_product_in_the_gas_eV": {"r²SCAN+rVV10": -0.24, "rev-vdW-DF2": -0.18, "optB88-vdW": -0.39, "HSE06-D3(BJ)": -0.41, "spread": "0.23 eV (96%)"}, "desorption_barrier_of_the_by_product_eV": {"r²SCAN+rVV10": 0.29, "rev-vdW-DF2": 0.27, "optB88-vdW": 0.31, "HSE06-D3(BJ)": 0.29, "spread": "0.04 eV (14%)"}, "vibrations": "calculated and from the clean face and estimated", "log10_prefactor_per_second_at_400_C": 13.2}, "log10_rate_of_the_fastest_reaction_per_site_per_second": {"r²SCAN+rVV10": [-2.0, -1.7, -1.4], "rev-vdW-DF2": [-3.0, -2.4, -2.0], "optB88-vdW": [-0.7, -0.7, -0.6], "HSE06-D3(BJ)": [-1.7, -1.4, -1.2], "spread": [2.3, 1.7, 1.4]}, "notes_on_the_results": {"doubts": ["D3's coefficients for Mo switch near these structures, by a step of about 0.08 eV for each such atom, so HSE06-D3(BJ)'s values are less sure."]}}}, "comparison": {"about": "These are calculated steps on ideal slabs, and no forecast of whether or where a film grows, even where the methods agree. A rule that we built on such steps called 22 of 50 published cases of selective deposition rightly (44%), where always saying “no selectivity” gets 25. What follows comes from the same states as the rates above. The precursor's uptake is how often an empty site gains it for at least a second. Where the bound molecule stays that long, every collision is assumed to count, less any that a calculated saddle before that state turns back. Otherwise it's the collisions times the chance of its likeliest reaction that leaves its central atom there. It has a range where a product can fall back or carry that atom off, or where the whole molecule, if it ignored its neighbours, would fill most sites but leaves within a second, as the further step that uses that state up takes a second or no time. Where r²SCAN+rVV10 has a by-product leave within that second, its calculated exit is the further step, and gives no range. By our own criterion the inhibitor stays where a lone molecule takes the layer's form within 100 s at 100 Pa, and then can't return to the gas within a second. A form that loses an H to a metal, or an acidic one to a bare metallic nitride's N or a metal's adsorbed O (whose hop to the metal is assumed), stays instead unless it's over 0.2 eV uphill in free energy, with that H adsorbed or gone as H₂ at 0.1 Pa, and always where we lack the H's energy. The layer is then taken to be complete, unless heat removes one of its molecules, or takes one over the top of a scission on a metal (other than a β hydrogen's), within a second, which may only thin it, and the precursor then has no rate. Nor has it where a form that wouldn't last crosses such a top, or loses one of two fragments other than H, sooner than it returns to the gas. Otherwise, where no form stays the surface is taken to be clean, though a few molecules may still break there, and where only another form does, whose layer wasn't calculated, the precursor has no rate. A layer is full by our own cut-off on what a further molecule gains, and a missing molecule's site is as it was before the inhibitor came. Further bonds, cross-links and reactions of a molecule's leftover ligands are left out, and only a few sorts of loss were searched. A form that has given off a by-product is assumed not to return, though on a hydroxylated oxide it might, by taking a neighbouring OH's proton.", "the_inhibitor's_fate": {"TiN(100)": {"note": "These leave out a possible way of decomposing, which wasn't searched.", "r²SCAN+rVV10": ["stays", "stays", "stays"], "rev-vdW-DF2": ["stays", "stays", "stays"], "optB88-vdW": ["stays", "stays", "may decompose"]}, "SiO₂": {"r²SCAN+rVV10": ["is thinned by heat", "is thinned by heat", "is thinned by heat"], "rev-vdW-DF2": ["is thinned by heat", "is thinned by heat", "is thinned by heat"], "optB88-vdW": ["is thinned by heat", "is thinned by heat", "is thinned by heat"], "HSE06-D3(BJ)": ["is thinned by heat", "is thinned by heat", "is thinned by heat"], "ωB97M-V": ["is thinned by heat", "is thinned by heat", "is thinned by heat"]}}, "log10_of_the_precursor's_uptake_on_TiN(100)_over_that_on_SiO₂": {"without the inhibitor": {"r²SCAN+rVV10": [2.7, 3.1, 3.3], "rev-vdW-DF2": [3.6, 3.8, 3.8], "optB88-vdW": [2.4, 2.8, 3.0], "spread": [1.2, 1.0, 0.8]}}, "at_400_C": {"the inhibitor": "By r²SCAN+rVV10, on TiN(100) the inhibitor stays, and on SiO₂ it is thinned by heat. On TiN(100) the layer's form lasts only if the H that it loses is carried off. On TiN(100) the layer may decompose far sooner than calculated, by a scission that wasn't searched. On SiO₂ heat removes a better-held molecule of the layer in about 10^-6 s (C₂H₃O₂* + H* → AcOH, +1.6 eV), but that uses up the acidic H, and so only thins it. What that leaves can differ from the calculated gap.", "without the inhibitor": "By r²SCAN+rVV10, on TiN(100) the precursor binds by 6.1 eV and stays, and is assumed to be taken up at every collision, which is an upper limit, as any barrier on its way in is left out. On TiN(100) its bound state already has a bond far longer than in the gas, and so is partly reacted. On SiO₂ the precursor is taken up by reacting (O–H* + MoOCl₄ → O–MoOCl₃* + HCl), at about 10^1 s⁻¹. On SiO₂ that reaction may have an easier way than the one that is given, so the rate may be too low. Its calculated uptake is at least tenfold faster on TiN(100) by all 3 methods. It's over 1 s⁻¹ on both by all 3 methods."}}}